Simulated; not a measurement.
{"formula": "Cu2ZrTe2Se", "space_group": "C2/m", "property": "orbital make-up of the electronic states", "method": {"name": "r²SCAN, with Löwdin's projections of the states", "program": "our DFT code", "known_error": "In our tests on 61 crystals, our DFT code and VASP agreed within 0.05 eV on a centre and 1 point on a share nine times in ten, but another choice of orbitals often changes a share by 10 to 60% of itself, and typically moves a centre by 0.1 eV, or by 0.3 for an early metal's d and 0.7 for a metal's p."}, "notes": ["Our DFT code projects the states on free atoms' orbitals, made orthogonal by Löwdin's method, and our own script averages over energy, so counts and shares are approximate.", "A shell's centre is the mean energy of the middle 80% of its filled states, over all its element's atoms, and its marks are the means around their 10% and 90% points. Its count includes its share of the bonds, so a formally empty shell has one too.", "Energies are from the valence-band top, and states are counted down to −12 eV, or −17 for Zr 4d, Te 5s, Te 5p and Se 4p. A shell may have gaps between its marks, so its centre is a mean and needn't be a level. Weight in a distant band can pull a mark far out, and the centre too.", "The shares of the highest filled and the lowest empty state are means over any states that are degenerate with them. Those within 0.3 eV can differ, since a flatter band nearby can outweigh that state.", "The rest of the states lies in shells that aren't named, such as most elements' outer s, or in no orbital, as between the atoms. Most metals' empty p shells aren't projected on, so their neighbours' counts and shares take in part of that weight.", "These states are calculated without spin–orbit coupling, which would split Se 4p and Te 5p.", "The remaining notes are on the crystal's structure and ground state.", "r²SCAN puts Cu's and Ag's filled d levels too high, so such a compound's gap is typically 0.6 to 1.1 eV too narrow, and can close."], "values": {"filled_shells": {"Cu 3d": {"electrons_per_atom": 9.8, "centre_eV": -2.93, "lower_mark_eV": -4.1, "upper_mark_eV": -1.7}, "Zr 4d": {"electrons_per_atom": 2.9, "centre_eV": -3.18, "lower_mark_eV": null, "upper_mark_eV": -1.1}, "Te 5s": {"electrons_per_atom": 1.8, "centre_eV": -11.73, "lower_mark_eV": -12.4, "upper_mark_eV": -8.0}, "Te 5p": {"electrons_per_atom": 4.5, "centre_eV": -3.26, "lower_mark_eV": -5.5, "upper_mark_eV": -1.1}, "Se 4p": {"electrons_per_atom": 4.6, "centre_eV": -3.78, "lower_mark_eV": -5.4, "upper_mark_eV": -1.6}}, "shares_within_0.3_eV_of_the_valence_band_top_percent": {"Te 5p": 52, "Cu 3d": 21, "Zr 4d": 16, "Se 4p": 9, "the rest": 3}, "shares_within_0.3_eV_of_the_conduction_band_bottom_percent": {"Zr 4d": 70, "Se 4p": 8, "Te 5p": 6, "Cu 3d": 5, "Te 5s": 2, "the rest": 9}, "shares_of_the_highest_filled_state_percent": {"Te 5p": 54, "Cu 3d": 19, "Zr 4d": 15, "Se 4p": 10, "the rest": 2}, "shares_of_the_lowest_empty_state_percent": {"Zr 4d": 73, "Se 4p": 9, "Cu 3d": 4, "Te 5p": 2, "Te 5s": 2, "the rest": 10}}, "structure": {"cell": {"a": 20.004, "b": 4.04, "c": 7.271, "beta": 98.58}, "sites": [["Cu", "4i", 0.0454, 0, 0.1577], ["Cu", "4i", 0.2866, 0, 0.5765], ["Zr", "4i", 0.3583, 0, 0.9504], ["Te", "4i", 0.2496, 0, 0.2191], ["Te", "4i", 0.4184, 0, 0.6298], ["Se", "4i", 0.0812, 0, 0.8535]], "relaxed_in": "r²SCAN", "starting_structure": "a calculated one, made by putting other elements into a structure from the Materials Project or the Crystallography Open Database and relaxing it with the learned potential PET-OMat"}, "ground_state": {"method": "r²SCAN", "program": "our DFT code", "energy_above_hull_meV_per_atom": 0, "magnetic_order": "none"}, "notes_on_the_results": {"notes": ["Part of Zr 4d lies far down, among the s bands, which pull its lower mark down to −8.0 eV, so that isn't given as a value."]}, "run_times": {"this_property": ["Our DFT code, r²SCAN single point with density of states (12 atoms, 256 k-points, 1,568-point k-mesh for the density of states): 73 s on 16 vCPUs (AMD EPYC)."]}}